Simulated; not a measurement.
{"formula": "Co2NiAl3", "space_group": "P4/mmm", "property": "relaxed structure and formation energy", "method": {"name": "r²SCAN", "program": "dft", "known_error": "On magnetic metals in our tests, it missed measured formation enthalpies by 0.08 eV per atom and volumes by 2% on average. Its competing phases and elements may have used any of our builds. Put on one zero, their energies agreed within 0.13 meV per atom in nine of ten, but about one magnetic run in fifty ended in another state."}, "notes": ["A learned potential took the relaxation's first steps, and DFT finished it. No distortion of lower symmetry was looked for, except any that an order of spins or orbitals brings, so the crystal may be unstable against one.", "The hull is built from a list of measured and predicted phases of these elements, in the same method. Most of those were relaxed by a learned potential and then loosely by DFT, which in a few left the potential's cell as it was.", "In our tests the cohesive energies of 22 transition metals missed by 0.4 eV per atom on average, and a compound carries its elements' errors in proportion.", "The states at the Fermi level are averaged over about 0.1 eV.", "A label such as Al1 counts that element's sites, in the structure's order.", "The formation energy is relative to ferromagnetic fcc Co (lower in r²SCAN than its usual form), ferromagnetic fcc Ni and fcc Al.", "Our list of phases has no other structure of this formula, so none was compared.", "r²SCAN puts the magnetic metals Cr, Fe and Co too low in energy beside many of their compounds, so one that has been made can seem unstable, most of all where that element is among its competing phases. In our tests, the formation energies of CoSb, Co₂P, Zr₂Co, HfCo₂, FeGe, FeSi and Cr₃Si lay about 0.1 to 0.2 eV per atom above measured ones, but those of Pt's alloys with Cr or Fe (CrPt₃, FePt, FePt₃ and Fe₃Pt) lay about as far below.", "r²SCAN can give a metal moments that are too large, or that the real one lacks, and can choose the wrong order."], "caution": "Some of these results are doubtful; see the notes after them.", "values": {"formation_energy_eV_per_atom": -0.583, "energy_above_hull_meV_per_atom": 5, "cohesive_energy_eV_per_atom": 4.73, "band_gap_eV": 0.0, "states_at_fermi_level_per_eV_per_atom": 0.32, "unenhanced_sommerfeld_coefficient_mJ_per_K2_per_mol_of_atoms": 0.74, "density_g_per_cm3": 6.17, "volume_Å3_per_atom": 11.55, "magnetic_order": "antiferromagnetic", "kind_of_order_is_decided_in_this_method": true, "net_moment_μB_per_formula_unit": 0.0, "dimensions_of_bonding": 3, "is_polar": false, "nearest_neighbours_Å": {"Co–Al": 2.45, "Ni–Al": 2.48}, "neighbours": {"Co": "8 Al (4 at 2.45 and 4 at 2.47 Å), 1 Ni at 2.83 Å and 5 Co (4 at 2.85 and 1 at 2.86 Å)", "Ni": "8 Al at 2.48 Å, 2 Co at 2.83 Å and 4 Ni at 2.85 Å", "Al1": "8 Co at 2.47 Å and 6 Al (2 at 2.81 and 4 at 2.85 Å)", "Al2": "4 Co at 2.45 Å, 4 Ni at 2.48 Å and 6 Al (1 at 2.81, 4 at 2.85 and 1 at 2.89 Å)"}, "lowest_mixture_of_other_formulas": [{"formula": "CoNiAl2", "space_group": "Fm-3m", "share_of_atoms": 0.667, "formation_energy_eV_per_atom": -0.613, "structure_is_by_analogy": true}, {"formula": "CoAl", "space_group": "Pm-3m", "share_of_atoms": 0.333, "formation_energy_eV_per_atom": -0.537, "structure_is_from": "the Materials Project"}], "energy_above_that_mixture_meV_per_atom": 5}, "structure": {"cell": {"a": 2.853, "c": 8.516}, "sites": [["Co", "2g", 0, 0, 0.3322], ["Ni", "1a", 0, 0, 0], ["Al", "1d", 0.5, 0.5, 0.5], ["Al", "2h", 0.5, 0.5, 0.1695]], "relaxed_in": "r²SCAN", "before_relaxation": {"source": "a calculated one from the Alexandria database", "space_group": "P4/mmm", "cell": {"a": 2.831, "c": 8.819}, "sites": [["Co", "2g", 0, 0, 0.3344], ["Ni", "1a", 0, 0, 0], ["Al", "1d", 0.5, 0.5, 0.5], ["Al", "2h", 0.5, 0.5, 0.1702]]}}, "notes_on_the_results": {"notes": ["The relaxed crystal is itself among the listed phases, one from Alexandria.", "In its magnetic order, a distortion strains the crystal by up to 1.3%, which is averaged out in the structure that is given."]}, "run_times": {"relaxation_and_ground_state": ["The learned potential PET-OMat, first guess at the structure, which DFT may not use (6 atoms): 8 s on 4 vCPUs (Intel Xeon).", "r²SCAN single point, 16 runs: from 6 s (6 atoms, 128 k-points, spin-polarised) to 27 s (12 atoms, 288 k-points, spin-polarised, light settings) on 4 vCPUs (AMD EPYC), summing to 3.9 min.", "r²SCAN single point (12 atoms, 576 k-points, spin-polarised): 9 s on 16 vCPUs (AMD EPYC).", "r²SCAN relaxation, 2 runs (6 atoms, 486 k-points, spin-polarised): 17 s (5 steps) and 21 s (6 steps) on 4 vCPUs (AMD EPYC).", "r²SCAN relaxation, 2 runs (12 atoms, spin-polarised): 11 s (270 k-points, 6 steps) and 17 s (576 k-points, 4 steps) on 16 vCPUs (AMD EPYC).", "r²SCAN single point, 2 runs (12 atoms, spin-polarised, light settings): 85 s (216 k-points) and 2.0 min (243 k-points) on 4 vCPUs (AMD EPYC).", "r²SCAN single point with band energies (12 atoms, 576 k-points, bands at 285 k-points, spin-polarised): 21 s on 16 vCPUs (AMD EPYC).", "Together these used 48 vCPU-minutes."]}}